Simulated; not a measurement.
{"defect": "interstitial H", "place": "8.6 Å into the Si₀.₇₅Ge₀.₂₅ from interface 1, relaxed Si₀.₇₅Ge₀.₂₅(001) under SiO₂", "stack": "SiO₂ on relaxed Si₀.₇₅Ge₀.₂₅(001)", "series": ["interstitial H beside site 62 in a stack of SiO₂ on relaxed Si₀.₅Ge₀.₅(001), and in stacks of the same bonding, by the channel's share of Ge"], "model": "The clean cell has 212 atoms and is 11.0 × 11.0 Å in the plane. It repeats 18 Å of Si₀.₇₅Ge₀.₂₅ and 12 Å of amorphous SiO₂, with no vacuum. In the plane the Si₀.₇₅Ge₀.₂₅ has r²SCAN's lattice constant (a = 5.495 Å). The alloy is ordered, but its atoms that bond to the film's anions are all Si, and those that bear H are Ge. Its band edges are those of a 16-atom cell of another order, which in r²SCAN lay within 0.06 eV (about 10% of the gap) of the mean of six random 64-atom ones. The film is one small, fully bonded network of about 2.3 g/cm³, which stands in for the glass. The channel's atoms with one, two and three bonds to O number 5, 2 and 1 at interface 1, and 4, 3 and 2 at interface 2. The cell has the bonds of a model of SiO₂ on relaxed Si₀.₅Ge₀.₅(001). That is one of 48 networks that were annealed by switching bonds under a model of springs, with four H atoms on chosen sorts of site. The learned potential PET-MAD relaxed the lowest, and r²SCAN chose among eight for a low energy, a clean gap, a small field in the channel and a usual density. The cell was aged until 47 anneals and pushes with PET-MAD proposed nothing that r²SCAN put 0.01 eV lower. r²SCAN then relaxed its atoms and its period. A real interface has many local structures, and this is only one. The alloy's order has two planes of pure Si and two of half Ge in turn, which a trend with depth will follow.", "method": "Plane-wave PAW DFT in our DFT code, with waves that fade out about a cutoff of 510 eV and end at 561, the one k-point (¼, ¼, ¼) and 0.01 eV of Gaussian smearing. The meta-GGA r²SCAN and the screened hybrid HSE06 each relaxed all the atoms, at a fixed lattice. The learned potential PET-MAD, which knows no charge, relaxed 60 starts near this site and proposed 20 forms. Rough neutral single points, and then the relaxed states' orbitals, suggested which charges could be stable with the Fermi level between about -0.3 and 1.3 eV on HSE06's scale below. No charge past ±4 was tried, nor past ±2 in a cell that differs from the clean one only by an O atom or an added H. r²SCAN relaxed the likeliest forms, and some that were built by rule, with the charge +1, 0 or −1. In each charge that it held, it also relaxed any new form among the lowest two that another learned potential found from those forms and 32 or more distortions. That search had two rounds, whose starts and forms are counted together, repeats included. The second had more and other distortions, and handed up to twice as many forms to r²SCAN. HSE06 relaxed the lowest of them and further starts, with the charge +1, 0 or −1. Each charge's lowest state was then solved again, in every functional, with a free spin and a search for lower electronic states. A charge counts only if it stays at the defect. Its periodic images are removed by this study's own solution of Komsa and Pasquarello's model, with a Gaussian charge and a fitted dipole between layers of calculated permittivity, lined up at the far atoms. As a check, HSE06 relaxed each state again in a cell of twice the area, without that search. A layer's band edges are calculated apart, in the same functional on a k-mesh, and lined up by the potential at its inner atoms. They are the bulk material's, and lack a thin layer's confinement, though a monolayer's are those of the lone sheet. A crystal's have r²SCAN's shift from spin–orbit coupling, which nothing else has, and a glass's lie in the tails of its bands. No energy has vibrations or temperature.", "known_errors": "Against 10 measured levels of dangling bonds at Si and SiC under SiO₂, HSE06 was 0.58 eV off on average (28% of the gap). That failed our check, as it did no better between like cases than predicting no change. On Si its +1/0 levels were on average 0.31 eV too low (28%), and its 0/−1 levels 0.13 eV too high (12%). On SiC those of a C adatom over a second-layer C, which may not be the measured centre, were 2.01 eV too high (62%). Against 46 measured levels of main-group defects in bulk crystals, placed in the middle of such stacks' channels, HSE06 gave a value for 43, and was 0.13 eV off on average (7% of the gap). That missed our marks, but beat predicting no change between like cases. Against 24 measured levels of transition metals placed likewise, HSE06 was 0.18 eV off on average (13% of the gap). That passed our check. Against 9 measured levels in insulators, which are less surely assigned, HSE06 gave a value for 7, and was 0.54 eV off on average (8% of the insulator's calculated gap), mostly too low. That missed our marks, but beat predicting no change between like cases. Against 36 measured valence offsets at insulators, HSE06 was 0.73 eV off on average (36% of their size), mostly too low. That missed our marks, but beat predicting no change between like cases. HSE06's isotropic hyperfine couplings were a median of 22% from 9 measured ones. That missed our marks, but beat predicting no change between like cases. A 4×4 k-mesh moved r²SCAN's formation energies of seven defects by up to 0.03 eV (about 1%) in a stack on Si that is 12 Å wide, and a Si vacancy's by 0.18 eV (about 5%) in one of 11 Å. The search for forms had one round unless the method says two, and it can miss a lower one, above all in a glass. After one round, a harder search put some charge over 0.1 eV lower in r²SCAN in 18 of 70 random defects, by 0.55 eV on average (19% of those formation energies) and up to 1.3. After two, a third round did so in 8 of 50 others, by 0.47 eV on average (23% of those formation energies) and up to 1.0. A state with fewer than two unpaired electrons had our DFT code's light search for lower electronic states, and its standard one lowered none of 180 such states. In 139 defects, VASP's r²SCAN levels on the same structures differed by 0.02 eV on average (0.8% of the first layer's HSE06 gap).", "notes": ["In charge −1 it lies 7.7 Å into the Si₀.₇₅Ge₀.₂₅ from interface 2, relaxed Si₀.₇₅Ge₀.₂₅(001) under SiO₂."], "conventions": "Edges, levels and orbitals count from each functional's own valence edge of Si₀.₇₅Ge₀.₂₅, where that layer comes nearest to the defect. A formation energy has the Fermi level there, and exchanges atoms with H₂ molecules. Atoms keep their numbers in the clean stack. The near atoms' places count from the defect's centre, with z across the layers. Each is at its periodic image nearest that, so a bond may cross the cell's edge. An IAO charge is an atom's charge in our DFT code's intrinsic atomic orbitals. A distortion includes any shift of whole layers against each other, which so small a cell can exaggerate.", "band_edges_eV": {"HSE06": {"Si₀.₇₅Ge₀.₂₅": {"valence": 0.0, "conduction": 1.01}, "amorphous SiO₂": {"valence": -4.17, "conduction": 3.31}}, "HISS": {"Si₀.₇₅Ge₀.₂₅": {"valence": 0.0, "conduction": 1.27}, "amorphous SiO₂": {"valence": -4.71, "conduction": 3.83}}, "TASK": {"Si₀.₇₅Ge₀.₂₅": {"valence": 0.0, "conduction": 0.94}, "amorphous SiO₂": {"valence": -3.95, "conduction": 4.55}}, "r²SCAN": {"Si₀.₇₅Ge₀.₂₅": {"valence": 0.0, "conduction": 0.67}, "amorphous SiO₂": {"valence": -3.57, "conduction": 2.79}}, "G₀W₀ from HSE06, in the bulk crystal, on HSE06's scale, with no like correction to the defect's levels": {"known_error": "G₀W₀'s edges aren't shown to be better than the hybrids'. It has no vertex terms or vibrations, its gap of Si is 1.41 eV, or 26% over the 1.12 measured at room temperature, and a start from r²SCAN made seven crystals' gaps 6 to 15% narrower.", "Si₀.₇₅Ge₀.₂₅": {"valence": -0.55, "conduction": 0.72}}}, "lowest held charges as the Fermi level rises through the gap of Si₀.₇₅Ge₀.₂₅": {"HSE06": ["+1", "−1"], "HISS": ["+1", "−1"], "TASK": ["+1", "−1"], "r²SCAN": ["+1", "−1"]}, "charge_transition_levels": [{"charges": "+1/0", "eV": {"HSE06": 0.75, "HISS": 0.99, "TASK": 0.57, "r²SCAN": 0.48}, "against Si₀.₇₅Ge₀.₂₅": {"in the gap": ["HSE06", "HISS", "TASK", "r²SCAN"]}, "in_HSE06": {"both_charges_can_be_the_lowest": false, "mass_weighted_distortion_angstrom_root_u": 1.1, "from the edges of Si₀.₇₅Ge₀.₂₅, eV": {"over_valence": 0.75, "under_conduction": 0.25}, "from the edges of amorphous SiO₂, eV": {"over_valence": 4.92, "under_conduction": 2.55}, "at the fixed atoms of charge +1": {"vertical_level_eV": 0.83, "relaxation_energy_eV": 0.07}, "at the fixed atoms of charge 0": {"vertical_level_eV": 0.68, "relaxation_energy_eV": 0.08}, "eV in a cell of twice the area": 0.81}}, {"charges": "+1/−1", "eV": {"HSE06": 0.52, "HISS": 0.77, "TASK": 0.38, "r²SCAN": 0.31}, "against Si₀.₇₅Ge₀.₂₅": {"in the gap": ["HSE06", "HISS", "TASK", "r²SCAN"]}, "in_HSE06": {"both_charges_can_be_the_lowest": true, "mass_weighted_distortion_angstrom_root_u": 5.5, "note": "The two charges differ in their bonds, so the distortion and any relaxation energy include that rebonding, which may have a barrier.", "from the edges of Si₀.₇₅Ge₀.₂₅, eV": {"over_valence": 0.52, "under_conduction": 0.49}, "from the edges of amorphous SiO₂, eV": {"over_valence": 4.68, "under_conduction": 2.79}, "eV in a cell of twice the area": 0.52}}, {"charges": "0/−1", "eV": {"HSE06": 0.28, "HISS": 0.55, "TASK": 0.2, "r²SCAN": 0.15}, "against Si₀.₇₅Ge₀.₂₅": {"in the gap": ["HSE06", "HISS", "TASK", "r²SCAN"]}, "in_HSE06": {"both_charges_can_be_the_lowest": false, "mass_weighted_distortion_angstrom_root_u": 5.7, "note": "The two charges differ in their bonds, so the distortion and any relaxation energy include that rebonding, which may have a barrier.", "from the edges of Si₀.₇₅Ge₀.₂₅, eV": {"over_valence": 0.28, "under_conduction": 0.73}, "from the edges of amorphous SiO₂, eV": {"over_valence": 4.45, "under_conduction": 3.03}, "at the fixed atoms of charge −1": {"vertical_level_eV": 0.09, "relaxation_energy_eV": 0.19}, "eV in a cell of twice the area": 0.22}}], "charge_states": [{"charge": "+1", "formation_energy_eV": {"HSE06": 1.0, "HISS": 0.85, "r²SCAN": 1.17}, "in_HSE06": {"net_spin_moment_mu_B": 0, "atoms": [{"atom": "H213", "bonds_angstrom": {"Si62": 1.593, "Si53": 1.596}, "bond_angles_degrees": [170.0], "iao_charge": -0.14}, {"atom": "Si53", "bonds_angstrom": {"H213": 1.596, "Si48": 2.344, "Si45": 2.352, "Ge63": 2.38}, "bond_angles_degrees": [96.7, 103.5, 103.7, 113.9, 115.1, 119.5], "iao_charge": 0.24, "iao_charge_in_the_clean_stack": 0.02}, {"atom": "Si62", "bonds_angstrom": {"H213": 1.593, "Si54": 2.331, "Si70": 2.335, "Ge69": 2.371}, "bond_angles_degrees": [97.5, 101.5, 104.1, 113.7, 117.4, 118.0], "iao_charge": 0.24, "iao_charge_in_the_clean_stack": 0.02}], "new_bonds_angstrom": {"Si53–H213": 1.6, "Si62–H213": 1.59}, "broken_bonds_angstrom": {"Si53–Si62": 3.18}, "largest_move_of_a_host_atom_angstrom": {"beyond": 0.05}, "localised_orbitals": [{"eV": 0.8, "spin": "both", "filling": 0.0, "share_on_the_near_atoms": 0.56, "largest_shares": {"Si62": 0.15, "Si53": 0.14, "H213": 0.09, "Si45": 0.03}}], "included_correction_for_periodic_images_eV": 0.04, "near_atoms_angstrom": {"H213": [-0.06, 0.02, 0.08], "Si62": [0.95, -0.9, 0.9], "Si53": [-0.9, 0.89, -0.96], "Si54": [2.11, -2.08, -0.74], "Si48": [0.74, 2.12, -2.1], "Ge69": [-0.67, -2.09, 2.16], "Ge63": [-2.14, 2.12, 0.65], "Si70": [2.12, 0.69, 2.14], "Si45": [-2.17, -0.71, -2.13], "Ge59": [3.42, 2.04, 0.65], "Si77": [-2.04, -0.59, 3.44], "Si80": [0.68, 2.04, 3.43], "Ge61": [-2.06, -3.44, 0.65], "Si38": [2.08, 0.71, -3.42], "Si41": [3.45, -0.64, -2.07], "Si46": [0.69, -3.46, -2.05], "Ge37": [-0.73, -2.12, -3.41]}}, "change of HSE06's formation energy in a cell of twice the area, eV": 0.01, "higher_forms_without_the_electronic_search": {"r²SCAN": [{"eV_higher": 0.04, "net_spin_moment_mu_B": 0, "new_bonds_angstrom": {"Si48–H213": 1.6, "Si53–H213": 1.6}, "broken_bonds_angstrom": {"Si48–Si53": 3.19}}]}}, {"charge": "0", "formation_energy_eV": {"HSE06": 1.75, "HISS": 1.83, "r²SCAN": 1.64}, "in_HSE06": {"net_spin_moment_mu_B": 1, "atoms": [{"atom": "H213", "bonds_angstrom": {"Si53": 1.629, "Si62": 1.641}, "bond_angles_degrees": [177.4], "iao_charge": -0.11}, {"atom": "Si53", "bonds_angstrom": {"H213": 1.629, "Si45": 2.33, "Si48": 2.336, "Ge63": 2.352}, "bond_angles_degrees": [100.0, 100.0, 103.4, 114.7, 114.9, 119.4], "iao_charge": 0.08, "iao_charge_in_the_clean_stack": 0.02}, {"atom": "Si62", "bonds_angstrom": {"H213": 1.641, "Si54": 2.304, "Si70": 2.312, "Ge69": 2.36}, "bond_angles_degrees": [98.5, 100.6, 102.2, 113.8, 117.5, 119.1], "iao_charge": 0.07, "iao_charge_in_the_clean_stack": 0.02}], "new_bonds_angstrom": {"Si53–H213": 1.63, "Si62–H213": 1.64}, "broken_bonds_angstrom": {"Si53–Si62": 3.27}, "largest_move_of_a_host_atom_angstrom": {"beyond": 0.09}, "hirshfeld_spins": {"Si62": 0.21, "Si53": 0.2}, "hyperfine_couplings_MHz": [{"atom": "Si62", "isotope": "Si-29", "isotropic": -158.1, "principal_values": [-225.4, -124.8, -124.1]}, {"atom": "Si53", "isotope": "Si-29", "isotropic": -160.4, "principal_values": [-224.5, -128.5, -128.1]}, {"atom": "H213", "isotope": "H-1", "isotropic": -60.9, "principal_values": [-77.1, -76.9, -28.5]}, {"atom": "Si54", "isotope": "Si-29", "isotropic": 9.5, "principal_values": [8.9, 9.2, 10.4]}], "localised_orbitals": [{"eV": 0.71, "spin": "up", "filling": 1.0, "share_on_the_near_atoms": 0.6, "largest_shares": {"Si62": 0.17, "Si53": 0.16, "H213": 0.1}}], "included_correction_for_periodic_images_eV": 0.0, "near_atoms_angstrom": {"H213": [0.0, 0.0, 0.0], "Si53": [-0.94, 0.91, -0.97], "Si62": [1.0, -0.92, 0.92], "Si54": [2.12, -2.09, -0.71], "Ge69": [-0.65, -2.09, 2.15], "Si48": [0.69, 2.13, -2.1], "Ge63": [-2.15, 2.12, 0.65], "Si70": [2.13, 0.67, 2.15], "Si45": [-2.2, -0.68, -2.13], "Ge59": [3.41, 2.04, 0.66], "Si77": [-2.03, -0.6, 3.43], "Si80": [0.69, 2.03, 3.42], "Si38": [2.06, 0.72, -3.4], "Ge61": [-2.05, -3.42, 0.66], "Si41": [3.43, -0.64, -2.05], "Si46": [0.7, -3.44, -2.03], "Ge37": [-0.75, -2.11, -3.39]}}, "change of HSE06's formation energy in a cell of twice the area, eV": 0.07, "higher_forms_without_the_electronic_search": {"HSE06": [{"eV_higher": 0.05, "net_spin_moment_mu_B": 1, "new_bonds_angstrom": {"Si53–H213": 1.58}}], "r²SCAN": [{"eV_higher": 0.08, "net_spin_moment_mu_B": 1, "new_bonds_angstrom": {"Si53–H213": 1.58}}, {"eV_higher": 0.17, "net_spin_moment_mu_B": 1, "new_bonds_angstrom": {"Si62–H213": 1.64, "Si70–H213": 1.62}, "broken_bonds_angstrom": {"Si62–Si70": 3.26}}, {"eV_higher": 0.26, "net_spin_moment_mu_B": 1, "new_bonds_angstrom": {"Si54–H213": 1.65}}]}}, {"charge": "−1", "formation_energy_eV": {"HSE06": 2.03, "HISS": 2.39, "r²SCAN": 1.79}, "in_HSE06": {"net_spin_moment_mu_B": 0, "atoms": [{"atom": "H213", "bonds_angstrom": {"Si53": 1.666}, "iao_charge": -0.22}], "new_bonds_angstrom": {"Si53–H213": 1.67}, "largest_move_of_a_host_atom_angstrom": {"within 5 Å": 0.38, "beyond": 0.07}, "localised_orbitals": [{"eV": 0.12, "spin": "both", "filling": 1.0, "share_on_the_near_atoms": 0.55, "largest_shares": {"Ge63": 0.17, "H213": 0.1, "Si53": 0.07, "Si52": 0.04}}], "included_correction_for_periodic_images_eV": 0.03, "near_atoms_angstrom": {"Si53": [-0.45, -0.93], "Si62": [0.75, -0.69, 0.74], "H213": [0.56, -0.55, -1.81], "Ge63": [-1.99, 1.95, 0.5], "Si54": [2.03, -2.0, -0.72], "Ge69": [-0.65, -2.02, 2.12], "Si70": [2.06, 0.67, 2.11], "Si48": [0.73, 2.12, -2.06], "Si45": [-2.15, -0.7, -2.09], "Ge59": [3.4, 2.04, 0.66], "Si80": [0.67, 2.06, 3.4], "Si77": [-2.07, -0.58, 3.42], "Si38": [2.07, 0.72, -3.39], "Ge61": [-2.05, -3.42, 0.66], "Si41": [3.43, -0.65, -2.05], "Si46": [0.7, -3.44, -2.04], "Ge37": [-0.76, -2.13, -3.41]}}, "change of HSE06's formation energy in a cell of twice the area, eV": 0.01, "higher_forms_without_the_electronic_search": {"r²SCAN": [{"eV_higher": 0.04, "net_spin_moment_mu_B": 0, "new_bonds_angstrom": {"Si62–H213": 1.65}}, {"eV_higher": 0.09, "net_spin_moment_mu_B": 0, "new_bonds_angstrom": {"Si41–H213": 1.68}}, {"eV_higher": 0.25, "net_spin_moment_mu_B": 0, "new_bonds_angstrom": {"Si54–H213": 1.63}}]}}], "agreement_of_the_functionals": {"formation_energies_of_one_sign": "3 of 3"}, "run_times": ["r²SCAN relaxation in our DFT code, 27 runs (212 to 213 atoms): 55 to 435 s each on 16 vCPUs (AMD EPYC, AMD EPYC 9755, Intel Xeon).", "search of the defect's forms with the learned potential PET-MAD, 2 runs (213 atoms): 346 to 422 s each on 16 vCPUs (AMD EPYC).", "r²SCAN single point with a search for lower states in our DFT code, 4 runs (212 to 213 atoms): 92 to 233 s each on 16 vCPUs (AMD EPYC, Intel Xeon).", "r²SCAN rough single points on the proposed forms in our DFT code, 3 runs (213 atoms): 77 to 103 s each on 16 vCPUs (AMD EPYC, Intel Xeon).", "relaxations with a learned potential, and not DFT, 6 runs (213 atoms): 5 to 13 s each on one shared H100.", "HSE06 relaxation in our DFT code, 5 runs (212 to 213 atoms): 182 to 600 s each on 16 vCPUs (AMD EPYC).", "HSE06 single point with a search for lower states in our DFT code (212 atoms): 30 s on one H200.", "HSE06 single point with a search for lower states in our DFT code, 6 runs (213 atoms): 434 to 866 s each on 32 vCPUs (AMD EPYC, AMD EPYC 9755, Intel Xeon).", "HISS single point with a search for lower states in our DFT code, 3 runs (213 atoms): 473 to 628 s each on 32 vCPUs (AMD EPYC).", "HISS single point with a search for lower states in our DFT code (212 atoms): 56 s on one H200.", "TASK single point with a search for lower states in our DFT code, 4 runs (212 to 213 atoms): 88 to 327 s each on 16 vCPUs (AMD EPYC, Intel Xeon).", "HSE06 relaxation in our DFT code, 4 runs (424 to 425 atoms): 28 to 55 s each on one H100."]}